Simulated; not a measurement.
{"material": "amorphous Ge₂₈Se₅₅Te₁₇", "family": "selector and phase-change alloys", "design": {"base": "Se", "second": "Te", "second_percent": 17, "third": "Ge", "third_percent": 28, "fourth": null, "fourth_percent": 0}, "nominal_atomic_percent": {"Ge": 28.0, "Se": 55.0, "Te": 17.0}, "method": "One cell of this glass, which learned potentials quenched from the melt and DFT then relaxed. One cell's values scatter about the glass's. The melts were cooled under a load, which was chosen to bring six trial glasses near their measured densities. So fast a quench leaves more disorder than a real glass has, and the composition may really crystallise or unmix. VASP then calculated the cells in r²SCAN+rVV10 at one k-point, without spin. A learned potential proposes how the ions follow a strain or a field, and directions in which it slides are pinned. That can leave one cell's modulus a fifth too high. The moduli are Voigt's averages, an upper bound. Neighbours are counted within 0.4 Å of the sum of their covalent radii but not across four-membered rings, and their means are over the atoms. The mean bond length averages each kind of bond's median. The formation energy is from the elements' crystals and molecules, with no correction. The electrons' responses are plain r²SCAN's. The spectrum is of independent electrons on a finer mesh, with the empty bands raised by HSE06's shift. Tauc's line is fitted where α is 100,000 to 400,000 per cm. The index is at 1550 nm, from that spectrum alone. The index leaves out the defects' absorption, below the Tauc gap or under 0.25 eV in r²SCAN. A nearly gapless cell's index can be a fifth from the others'.", "check_against_measurements": {"summary": "Against measurements on chalcogenide films and glasses, this method's mean error, and its root-mean-square error in a change, were: density 3% low and 4% (32 cases, and 1 with no value); Young's modulus 14% low and 20% (32 cases); index 7% high and 11% (18 cases); dielectric constant κ 4% high and 24% (8 cases, and 2 with no value); Tauc gap 22% low and 29% (27 cases). Over amorphous materials of all sorts, they were 1% high and 2% for 50 bond lengths, and 1% high and 13% for 53 coordination numbers. Between like materials the Tauc gap did no better than predicting no change. There were too few cases to judge dielectric constant κ. No formation energy or thermal conductivity was compared.", "properties": {"density": {"bar": "met", "least_change_taken_as_resolved": "10%"}, "Young's modulus": {"bar": "missed, with an error in a change of 20%, against a bar of 13% and 44% for predicting no change", "least_change_taken_as_resolved": "22%"}, "refractive index": {"bar": "missed, with an error in a change of 11%, against a bar of 3.5% and 22% for predicting no change", "least_change_taken_as_resolved": "13%"}, "mean bond length": {"bar": "missed, with an error in a change of 2.7% among films, against a bar of 2% and 22% for predicting no change", "least_change_taken_as_resolved": "4%"}, "mean coordination number": {"bar": "missed, with an error in a change of 13% (15% among films), against a bar of 10% and 69% for predicting no change", "least_change_taken_as_resolved": "17%"}}, "failed": {"Tauc gap, between like materials": "an error in a change of 29%, against a bar of 9% and 24% for predicting no change"}}, "atoms_in_the_cell": {"Ge": 28, "Se": 55, "Te": 17}, "density_g_per_cm3": 4.4, "youngs_modulus_gpa": 11.848, "mean_coordination": 2.56, "mean_bond_length_angstrom": 2.438, "formation_energy_ev_per_atom": -0.127, "static_dielectric_constant": 10.02, "refractive_index": 2.675, "tauc_gap_ev": 1.205, "bulk_modulus_gpa": 12.511, "shear_modulus_gpa": 4.414, "electronic_dielectric_constant": 6.831, "hse06_gap_between_levels_at_gamma_ev": 1.386, "failures": [], "structure_from_the_learned_potential": {"cubic_cell_side_angstrom": 14.705, "positions_angstrom": {"Ge": [[7.765, 13.238, 0.242], [0.931, 14.043, 3.325], [9.622, 7.701, 14.579], [11.915, 11.063, 3.153], [5.07, 0.862, 10.402], [3.419, 5.423, 2.761], [12.053, 5.155, 13.285], [8.471, 4.543, 7.693], [12.667, 14.604, 11.175], [12.27, 13.303, 6.039], [8.443, 9.683, 11.531], [7.739, 7.241, 8.988], [9.085, 7.249, 2.953], [10.237, 1.556, 6.335], [12.658, 10.329, 6.65], [5.958, 12.255, 12.053], [5.312, 14.083, 2.759], [3.952, 2.281, 4.37], [7.027, 1.29, 8.104], [1.889, 4.818, 5.94], [14.457, 2.973, 11.833], [3.569, 8.332, 5.084], [0.159, 7.185, 12.994], [10.829, 14.491, 13.644], [3.234, 11.921, 4.958], [2.494, 11.843, 10.85], [0.862, 9.945, 13.82], [0.077, 12.248, 9.078]], "Se": [[4.098, 7.685, 2.84], [13.027, 9.404, 4.486], [12.68, 12.486, 10.068], [1.912, 2.263, 12.623], [12.486, 13.329, 3.711], [7.577, 13.429, 2.587], [13.686, 6.147, 0.039], [4.84, 14.368, 12.423], [0.25, 10.055, 1.412], [3.945, 12.121, 2.695], [12.809, 11.02, 0.956], [10.637, 3.648, 7.411], [9.101, 9.13, 9.277], [1.262, 5.078, 3.686], [4.998, 5.645, 14.413], [4.687, 11.098, 10.447], [1.843, 9.961, 4.974], [13.757, 9.213, 12.448], [5.515, 0.546, 4.827], [13.203, 14.238, 13.481], [14.374, 12.086, 6.655], [5.588, 7.743, 9.927], [8.144, 12.08, 11.182], [7.171, 1.924, 10.407], [9.983, 12.455, 14.54], [11.12, 7.617, 1.725], [7.791, 6.615, 6.693], [10.353, 9.25, 12.897], [2.085, 13.883, 5.542], [6.715, 3.231, 6.823], [8.572, 5.249, 9.973], [4.634, 0.92, 1.11], [5.195, 4.188, 3.709], [13.77, 1.662, 9.964], [14.501, 4.484, 7.014], [8.841, 14.658, 7.458], [6.061, 11.655, 14.349], [12.403, 0.707, 7.007], [2.93, 4.762, 0.543], [13.031, 8.915, 8.476], [1.248, 10.256, 9.576], [10.341, 0.238, 11.351], [9.856, 1.526, 0.243], [8.732, 5.137, 3.745], [2.282, 8.041, 13.584], [5.603, 9.447, 5.686], [2.882, 2.716, 6.464], [1.767, 13.802, 9.649], [4.884, 11.479, 6.613], [5.072, 14.623, 8.235], [14.651, 1.5, 4.155], [9.555, 10.893, 3.087], [3.214, 6.635, 6.756], [10.716, 11.694, 6.834], [12.678, 2.862, 13.396]], "Te": [[7.391, 8.171, 1.063], [12.141, 5.864, 10.744], [7.594, 0.92, 13.874], [11.516, 7.122, 7.404], [13.284, 6.248, 5.562], [11.265, 3.647, 3.006], [2.9, 2.484, 10.263], [9.541, 5.219, 13.792], [2.411, 1.502, 2.37], [13.479, 2.105, 1.949], [0.164, 5.525, 10.824], [1.934, 12.229, 13.343], [5.713, 4.187, 12.511], [4.299, 5.022, 10.247], [9.678, 1.563, 3.811], [6.483, 8.148, 12.332], [9.117, 9.099, 4.801]]}}, "structure_relaxed_by_dft": {"cubic_cell_side_angstrom": 14.775, "positions_angstrom": {"Ge": [[7.67, 13.291, 0.197], [0.579, 14.162, 3.13], [9.971, 7.843, 14.456], [11.823, 11.233, 3.339], [5.182, 0.761, 10.37], [3.636, 5.465, 2.709], [12.689, 5.238, 13.388], [8.346, 4.505, 7.588], [12.697, 14.461, 11.335], [12.315, 13.368, 6.294], [8.563, 9.697, 11.458], [7.722, 7.229, 8.912], [9.169, 7.415, 2.808], [10.201, 1.491, 6.126], [12.546, 10.325, 6.786], [5.964, 12.176, 12.067], [5.113, 14.112, 2.634], [3.83, 2.217, 4.219], [7.004, 1.209, 7.953], [1.911, 4.85, 5.832], [14.703, 3.087, 11.381], [3.638, 8.309, 5.113], [0.569, 7.533, 13.664], [10.796, 14.515, 13.755], [2.984, 11.869, 4.773], [2.409, 11.755, 11.097], [0.941, 10.404, 14.484], [14.729, 12.081, 9.357]], "Se": [[4.639, 7.597, 3.062], [12.893, 9.477, 4.583], [12.672, 12.233, 10.431], [2.005, 2.072, 12.611], [12.53, 13.448, 3.962], [7.417, 13.594, 2.518], [14.132, 6.085, 0.34], [4.867, 14.306, 12.351], [0.122, 10.783, 1.913], [3.875, 12.048, 2.578], [12.728, 11.413, 1.153], [10.482, 3.539, 7.336], [9.092, 9.137, 9.178], [1.428, 5.255, 3.555], [5.193, 5.715, 14.36], [4.558, 10.884, 10.685], [1.792, 9.757, 4.737], [14.003, 9.441, 13.161], [5.22, 0.376, 4.772], [13.159, 14.268, 13.685], [14.345, 12.006, 6.912], [5.641, 7.749, 9.946], [8.123, 12.082, 11.138], [7.348, 1.69, 10.285], [9.89, 12.499, 14.685], [11.273, 7.872, 1.698], [7.71, 6.603, 6.599], [10.581, 9.411, 12.715], [1.744, 13.79, 5.304], [6.534, 3.212, 6.804], [8.587, 5.223, 9.845], [4.479, 0.893, 0.988], [5.269, 4.005, 3.583], [13.875, 1.175, 10.019], [14.588, 4.463, 6.854], [8.655, 14.628, 7.006], [6.053, 11.633, 14.378], [12.28, 0.743, 7.157], [3.081, 5.019, 0.43], [12.916, 8.846, 8.556], [1.11, 10.098, 9.95], [10.358, 0.068, 11.446], [9.744, 1.547, 0.128], [8.728, 5.325, 3.61], [2.44, 8.573, 14.705], [5.482, 9.62, 5.885], [2.813, 2.688, 6.314], [1.712, 13.622, 9.744], [4.429, 11.565, 6.646], [5.054, 14.611, 8.204], [14.658, 1.642, 4.054], [9.457, 11.157, 3.283], [3.234, 6.616, 6.765], [10.688, 11.79, 7.022], [13.059, 2.925, 13.234]], "Te": [[7.673, 8.325, 0.738], [13.159, 6.44, 11.126], [7.549, 0.852, 13.777], [11.553, 6.956, 7.456], [13.287, 6.25, 5.541], [11.28, 3.71, 2.904], [3.012, 2.364, 10.346], [10.11, 5.382, 13.641], [2.242, 1.55, 2.219], [13.445, 2.255, 1.851], [1.106, 6.265, 11.47], [1.894, 12.585, 13.513], [5.913, 4.073, 12.589], [4.497, 4.836, 10.359], [9.661, 1.608, 3.604], [6.673, 8.099, 12.319], [8.957, 9.168, 4.73]]}}, "run_times": ["melt and quench on a learned NEP in LAMMPS, and an anneal on PET-MAD-S 1.6, 6 runs (100 atoms): 861 to 904 s each on 4 vCPUs (AMD EPYC).", "r²SCAN+rVV10 relaxation in VASP, 6 runs (100 atoms): 657 to 1,911 s each on 16 vCPUs (AMD EPYC).", "r²SCAN response to a field in VASP, 4 runs (100 atoms): 1,183 to 3,180 s each on 16 vCPUs (AMD EPYC, Intel Xeon).", "r²SCAN+rVV10 force constants in VASP, 4 runs (100 atoms): 715 to 1,008 s each on 16 vCPUs (AMD EPYC, Intel Xeon).", "r²SCAN+rVV10 elastic constants in VASP, 6 runs (100 atoms): 695 to 1,148 s each on 16 vCPUs (AMD EPYC, Intel Xeon).", "HSE06 levels in VASP, 4 runs (100 atoms): 151 to 317 s each on 16 vCPUs (AMD EPYC, Intel Xeon).", "r²SCAN optical spectrum in VASP, 4 runs (100 atoms): 425 to 828 s each on 16 vCPUs (AMD EPYC, Intel Xeon)."]}